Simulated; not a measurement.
{"formula": "ZnV2O4", "space_group": "P1", "property": "orbital make-up of the electronic states", "method": {"name": "r²SCAN+U (U = 1 eV on V), with Löwdin's projections of the states", "program": "our DFT code", "known_error": "In our tests on eleven compounds of Cr to Ni, VASP's U, which acts on other orbitals than our DFT code's, gave the d states 1 to 9 points more of the valence edge, in one made the lowest empty state another band's, and moved the d states' centre up by up to 0.4 eV and the anion's p down by up to 0.6 in the five where those were compared, while another choice of orbitals often changes a share by 10 to 60% of itself."}, "notes": ["Our DFT code projects the states on free atoms' orbitals, made orthogonal by Löwdin's method, and our own script averages over energy, so counts and shares are approximate.", "A shell's centre is the mean energy of the middle 80% of its filled states, over all its element's atoms, and its marks are the means around their 10% and 90% points. Its count includes its share of the bonds, so a formally empty shell has one too.", "What a shell has below the lowest energy that is counted, as in the 2s bands of N, O and F, is left out, so its count can be short.", "In our tests against measurement (in arXiv:1505.05245 and arXiv:2007.11150), r²SCAN put the d states of Zn and Cd 1.6 to 3.2 eV too high.", "Energies are from the valence-band top, and states are counted down to −12 eV, or −17 for Zn 3d. A shell may have gaps between its marks, so its centre is a mean and needn't be a level. Weight in a distant band can pull a mark far out, and the centre too.", "The U lowers the filled states of the shell that it acts on and raises the empty ones, so these figures depend on its size.", "The shares of the highest filled and the lowest empty state are means over any states that are degenerate with them. Those within 0.3 eV can differ, since a flatter band nearby can outweigh that state.", "The rest of the states lies in shells that aren't named, such as most elements' outer s, or in no orbital, as between the atoms. Most metals' empty p shells aren't projected on, so their neighbours' counts and shares take in part of that weight.", "The remaining notes are on the crystal's structure and ground state.", "In our tests on oxides, the gap in r²SCAN with a U missed measured ones by 0.5 eV on average, and was about as often too wide as too narrow.", "r²SCAN+U can choose the wrong magnetic order, or give one to a crystal that really has none.", "With a U, an order of the d orbitals can distort a crystal far more than it really does."], "caution": "The crystal's structure or ground state is in some doubt; see the notes after the results.", "structure": {"cell": {"a": 5.942, "b": 5.944, "c": 14.647, "alpha": 89.84, "beta": 89.7, "gamma": 60.16}, "sites": [["Zn", "1a", 0, 0, 0], ["Zn", "1a", 0.0006, 0.0002, 0.2462], ["Zn", "1a", 0.0125, 0.9934, 0.6232], ["Zn", "1a", 0.3433, 0.3286, 0.5808], ["Zn", "1a", 0.6695, 0.6646, 0.2886], ["Zn", "1a", 0.6709, 0.6652, 0.9171], ["V", "1a", 0.175, 0.6614, 0.7917], ["V", "1a", 0.1756, 0.1628, 0.7919], ["V", "1a", 0.3334, 0.3351, 0.9581], ["V", "1a", 0.338, 0.8296, 0.458], ["V", "1a", 0.3387, 0.3289, 0.3338], ["V", "1a", 0.4988, 0.5001, 0.1235], ["V", "1a", 0.4996, 0.9963, 0.1242], ["V", "1a", 0.6715, 0.1642, 0.7918], ["V", "1a", 0.6764, 0.6598, 0.6666], ["V", "1a", 0.8428, 0.3243, 0.4576], ["V", "1a", 0.8432, 0.8306, 0.4572], ["V", "1a", 0.9964, 0.4994, 0.1247], ["O", "1a", 0.0018, 0.0053, 0.8641], ["O", "1a", 0.0041, 0.9918, 0.3815], ["O", "1a", 0.0318, 0.4917, 0.8716], ["O", "1a", 0.166, 0.153, 0.5314], ["O", "1a", 0.1704, 0.6835, 0.5354], ["O", "1a", 0.1722, 0.6378, 0.0416], ["O", "1a", 0.1784, 0.179, 0.0465], ["O", "1a", 0.331, 0.828, 0.7133], ["O", "1a", 0.3364, 0.3365, 0.2029], ["O", "1a", 0.3446, 0.3207, 0.7171], ["O", "1a", 0.3572, 0.819, 0.199], ["O", "1a", 0.4836, 0.0272, 0.873], ["O", "1a", 0.4964, 0.4827, 0.8676], ["O", "1a", 0.5101, 0.979, 0.378], ["O", "1a", 0.5152, 0.5004, 0.3818], ["O", "1a", 0.6351, 0.1802, 0.0434], ["O", "1a", 0.6611, 0.6602, 0.049], ["O", "1a", 0.6791, 0.6636, 0.5356], ["O", "1a", 0.7002, 0.1473, 0.5336], ["O", "1a", 0.8234, 0.8252, 0.1967], ["O", "1a", 0.8264, 0.3548, 0.2012], ["O", "1a", 0.8474, 0.8354, 0.7157], ["O", "1a", 0.8572, 0.3102, 0.7119], ["O", "1a", 0.9891, 0.5059, 0.3805]], "relaxed_in": "r²SCAN+U (U = 1 eV on V)", "starting_structure": "a calculated one from the Materials Project"}, "values": {"filled_shells": {"Zn 3d": {"electrons_per_atom": 9.9, "centre_eV": -6.09, "lower_mark_eV": -7.1, "upper_mark_eV": -3.8}, "V 3d": {"electrons_per_atom": 3.1, "centre_eV": -2.6, "lower_mark_eV": -6.3, "upper_mark_eV": -0.3}, "O 2p": {"electrons_per_atom": 5.1, "centre_eV": -4.73, "lower_mark_eV": -6.9, "upper_mark_eV": -2.6}}, "shares_within_0.3_eV_of_the_valence_band_top_percent": {"V 3d": 74, "O 2p": 23, "Zn 3d": 1, "the rest": 2}, "shares_within_0.3_eV_of_the_conduction_band_bottom_percent": {"V 3d": 87, "O 2p": 10, "the rest": 2}, "shares_of_the_highest_filled_state_percent": {"V 3d": 73, "O 2p": 24, "the rest": 3}, "shares_of_the_lowest_empty_state_percent": {"V 3d": 89, "O 2p": 9, "the rest": 2}, "other_spins_edge_below_the_valence_band_top_eV": 0.13, "other_spins_edge_above_the_conduction_band_bottom_eV": 0.07, "top_and_bottom_have_opposite_spins": true}, "ground_state": {"method": "r²SCAN+U", "program": "our DFT code", "energy_above_hull_meV_per_atom": 49, "magnetic_order": "ferrimagnetic", "kind_of_order_is_decided_in_this_method": false}, "notes_on_the_results": {"notes": ["The remaining notes are on the crystal's structure and ground state.", "The crystal's relaxation began in space group P3m1 with 42 atoms in the primitive cell, and didn't keep that symmetry.", "The crystal lies 49 meV per atom above another structure of this formula, one from the Materials Project in space group I4_1/a.", "The magnetic order is undecided, since the lowest states are too close to rank with confidence.", "The electrons with a U may settle in several states, and this is the lowest that a search found in this cell."]}, "run_times": {"this_property": ["Our DFT code, r²SCAN+U single point with density of states (42 atoms, 75 k-points, 484-point k-mesh for the density of states, spin-polarised): 16 min on 16 vCPUs (AMD EPYC)."]}}